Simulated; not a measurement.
{"material": "amorphous SiO₂/largely crystalline HfO₂ with an oxide layer of 50% Ba and 50% Sr", "family": "dipole layers between amorphous silica and largely crystalline hafnia", "design": {"dopant": "Ba", "codopant": "Sr", "share": 50}, "added_cations_1e14_per_cm2": {"Ba": 3.63, "Sr": 3.63}, "method": "Learned potentials made this structure. NEP89 quenched the two films, and PET-MAD relaxed them, and then, with every mass set to 25 u, melted the middle of the stack at 5000 K, held it at 3200 K for 4.5 ps, cooled it to 1400 K in 9 ps and then to 100 K, and relaxed it. r²SCAN at 500 eV (PAW, Γ point, dipole correction) then relaxed it for up to 12 steps, towards 0.12 eV/Å. Atoms tagged 0 stayed where the potentials put them, and those tagged 2 moved as one body. The undoped stacks' and crystalline oxides' values were calculated beforehand in the DFT code, with the same PAW files. A threshold shift is the vacuum step of a blank, which is the same stack with a layer of HfO₂, less this stack's.", "check_against_measurements": "This method missed its check: for six elements, differences between mean shifts were 0.32 V off, where 0.25 was allowed and predicting no change gives 0.44. That supports a large change's direction, and not its size. The other quantities are unchecked. No measured shift was compared for Ba. Measured with Sr alone, in other stacks: the most negative of five caps of unknown dose (Kirsch et al., Applied Physics Letters, 2008), whose shifts were 0.25 to 0.6 V in size (Sivasubramani et al., VLSI Symposium 2007).", "limits": "There is no silicon channel, gate metal or fixed charge, and the layer was put at the interface by hand. The potentials have no explicit long-range electrostatics. PET-MAD's energies favour large dipoles more than r²SCAN's do, so it probably exaggerates differences between layers. The slab's free faces can set its gap. The melt's height is fixed by an assumed volume for each oxide, which the added thickness mostly repeats.", "note": "This is one small glass. Its step scatters from glass to glass by 0.6 to 1.2 V, depending on the layer, so only the mean of many is a prediction. A state's shares are as the DFT code divides it among the atoms, and another division would give other shares.", "zero_of_the_shifts": "The blank only adds HfO₂ to HfO₂, which should shift nothing, yet its vacuum step lies 0.26 ± 0.05 V from that of the stack with no layer, for an unknown cause. So the zero of these shifts is unsure by about that much, and those from the blank were mostly more negative than the measured ones.", "threshold_shift_of_all_cells_V": {"mean": -1.174, "standard_error": 0.09, "cells": 127, "mean_from_the_stack_with_no_layer": -0.912}, "r2SCAN": {"vacuum_step_hafnia_less_silica_eV": 1.796, "slab_gap_eV": 2.443, "highest_filled_state_shares": {"O": 0.95, "Si": 0.0, "Hf": 0.05, "Sr": 0.0, "Ba": 0.0}, "lowest_empty_state_shares": {"O": 0.69, "Si": 0.26, "Hf": 0.0, "Sr": 0.02, "Ba": 0.02}, "threshold_shift_V": -3.47, "largest_force_left_eV_per_angstrom": 0.11, "dopants": {"Ba": {"effective_coordination_number": 5.19, "oxygen_bond_angstrom": 2.606, "share_of_its_oxygens_on_Si": 0.35, "share_of_its_oxygens_on_Hf": 0.7}, "Sr": {"effective_coordination_number": 4.66, "oxygen_bond_angstrom": 2.468, "share_of_its_oxygens_on_Si": 0.5, "share_of_its_oxygens_on_Hf": 0.56}}, "Si_O_Si_bridges": 44, "oxygens_on_one_Si": 8, "O_O_bonds": 0}, "structure_from_the_learned_potentials": {"cell_angstrom": [10.5, 10.5, 30.0], "elements": "O O O Si O O O Si Si Si O O O O Si O O O O O O O O O O Si Si O O O Si Si O Si O O Si O O O Si Si Si O Si O O Si O O O O O O O O Si O Si O O Si Si O Si O Si Si O Si O O O Hf O O Hf O O Hf O O O Hf O O Hf Hf Hf O O Hf Hf O O O Hf Hf O O O O O O O Hf O Hf Hf Hf O O O O O O O Hf O O Hf O O Hf O Hf O O O Hf Hf O Hf O O O O O O O O Hf Hf O O Sr O Ba Sr Ba Sr O Ba Sr O O O O O Ba", "tags": "1001110110101101100000101001101011100010000010100111001000101100001101112212211111121222211122112122221221111212122211112211211111112121122221211111111111111111", "positions_angstrom": [[9.656, 0.969, 12.633], [8.244, 7.063, 5.412], [1.873, 1.411, 7.231], [10.398, 4.035, 14.043], [3.381, 5.484, 12.836], [2.356, 6.239, 10.422], [1.326, 9.439, 7.5], [6.6, 5.884, 10.924], [9.766, 2.786, 9.786], [7.905, 9.722, 8.707], [7.078, 1.833, 12.425], [9.821, 8.393, 6.69], [7.153, 7.259, 11.638], [0.936, 2.75, 13.449], [4.308, 3.884, 6.62], [1.737, 0.657, 12.023], [5.782, 2.917, 10.294], [9.495, 9.501, 9.037], [7.973, 9.884, 5.497], [5.726, 4.216, 5.897], [7.394, 2.097, 5.764], [3.8, 10.243, 7.725], [8.9, 3.445, 14.203], [7.485, 3.846, 7.814], [7.357, 5.912, 9.489], [7.238, 3.66, 6.201], [0.405, 1.994, 6.98], [0.386, 2.541, 10.881], [7.189, 4.526, 11.648], [1.698, 5.361, 7.967], [4.279, 9.399, 13.477], [2.68, 9.256, 8.348], [3.468, 3.895, 10.742], [1.884, 9.559, 11.547], [8.304, 2.331, 10.296], [7.784, 0.582, 7.826], [1.443, 4.853, 6.437], [3.001, 4.612, 5.926], [0.567, 4.552, 15.397], [8.394, 4.509, 5.422], [8.338, 4.94, 8.671], [3.43, 1.327, 7.621], [1.965, 6.646, 8.906], [0.536, 7.417, 8.963], [6.8, 8.908, 11.59], [4.382, 4.26, 8.224], [9.528, 4.4, 9.629], [0.031, 8.687, 8.093], [7.431, 8.528, 7.669], [2.397, 9.586, 9.949], [5.382, 8.998, 12.262], [4.359, 0.443, 13.771], [0.649, 3.451, 6.344], [0.347, 5.81, 5.633], [7.029, 9.501, 10.066], [4.195, 2.248, 6.533], [9.213, 5.822, 5.948], [9.158, 5.789, 7.575], [7.104, 2.916, 11.219], [9.852, 1.128, 6.1], [4.402, 8.429, 14.789], [0.532, 1.707, 12.272], [8.248, 0.815, 6.273], [3.086, 7.684, 8.288], [8.273, 8.459, 6.254], [10.147, 2.132, 8.376], [3.525, 5.455, 11.278], [4.395, 3.296, 9.548], [3.798, 1.894, 9.093], [8.126, 0.692, 13.074], [0.576, 8.707, 11.782], [5.013, 5.967, 10.781], [9.277, 1.218, 22.312], [5.353, 10.055, 23.013], [7.881, 9.679, 12.501], [4.079, 2.912, 24.21], [5.552, 6.376, 22.7], [6.176, 0.875, 18.997], [10.478, 0.021, 20.254], [4.024, 4.391, 20.086], [1.944, 7.143, 20.925], [9.681, 8.086, 21.909], [2.889, 10.293, 19.773], [2.973, 7.938, 23.957], [4.618, 8.098, 18.197], [1.185, 4.588, 22.517], [5.446, 2.842, 22.67], [7.906, 1.176, 23.848], [0.515, 6.585, 22.5], [5.963, 1.854, 16.56], [5.396, 2.828, 20.569], [8.437, 0.537, 19.727], [2.732, 4.591, 23.82], [3.534, 9.893, 24.405], [9.038, 3.969, 22.034], [7.326, 6.996, 21.698], [0.114, 2.787, 22.777], [4.588, 0.922, 20.217], [6.152, 8.324, 23.502], [7.001, 6.163, 24.198], [3.939, 4.496, 22.175], [6.467, 4.561, 22.293], [3.144, 2.447, 19.601], [8.867, 9.697, 23.811], [1.278, 8.533, 23.047], [0.985, 6.449, 19.268], [1.116, 1.57, 17.702], [7.128, 2.736, 15.164], [9.318, 4.177, 19.99], [8.128, 7.797, 23.372], [8.625, 0.041, 17.904], [9.275, 2.846, 24.33], [8.151, 2.6, 19.45], [1.602, 2.921, 24.382], [1.703, 6.347, 24.261], [1.257, 0.93, 22.842], [8.066, 9.503, 20.807], [8.536, 7.572, 20.113], [9.934, 7.555, 18.599], [5.092, 9.606, 20.885], [10.364, 10.026, 22.249], [4.006, 7.966, 22.299], [0.01, 4.736, 18.444], [6.514, 2.846, 18.236], [6.29, 0.233, 24.588], [3.098, 7.893, 16.714], [2.176, 7.9, 18.484], [0.35, 2.75, 20.575], [7.807, 5.528, 19.253], [3.61, 8.228, 20.135], [1.435, 1.324, 19.565], [10.492, 5.275, 13.003], [8.039, 4.489, 23.696], [1.558, 8.564, 15.712], [6.57, 1.114, 22.284], [7.183, 8.054, 18.758], [2.545, 5.126, 19.061], [6.8, 2.928, 24.178], [9.431, 6.222, 23.708], [3.956, 1.116, 22.334], [4.158, 6.204, 24.219], [6.051, 6.482, 18.466], [2.832, 1.312, 23.981], [5.662, 3.637, 14.25], [6.443, 6.524, 16.549], [3.791, 2.578, 13.206], [3.095, 6.1, 16.035], [9.009, 5.914, 16.701], [5.144, 5.935, 14.718], [9.799, 6.761, 11.266], [1.971, 3.839, 17.183], [5.241, 4.412, 18.407], [10.444, 10.437, 16.277], [1.687, 6.846, 14.016], [10.073, 5.976, 20.726], [7.694, 3.684, 16.806], [2.947, 8.916, 12.608], [4.811, 6.386, 20.314], [7.89, 0.775, 14.648], [6.408, 9.735, 16.883]]}, "structure_after_r2SCAN": {"cell_angstrom": [10.5, 10.5, 30.0], "elements": "O O O Si O O O Si Si Si O O O O Si O O O O O O O O O O Si Si O O O Si Si O Si O O Si O O O Si Si Si O Si O O Si O O O O O O O O Si O Si O O Si Si O Si O Si Si O Si O O O Hf O O Hf O O Hf O O O Hf O O Hf Hf Hf O O Hf Hf O O O Hf Hf O O O O O O O Hf O Hf Hf Hf O O O O O O O Hf O O Hf O O Hf O Hf O O O Hf Hf O Hf O O O O O O O O Hf Hf O O Sr O Ba Sr Ba Sr O Ba Sr O O O O O Ba", "tags": "1001110110101101100000101001101011100010000010100111001000101100001101112212211111121222211122112122221221111212122211112211211111112121122221211111111111111111", "positions_angstrom": [[9.649, 1.096, 12.608], [8.244, 7.063, 5.412], [1.873, 1.411, 7.231], [10.586, 4.173, 13.912], [3.535, 5.563, 12.806], [2.381, 6.235, 10.405], [1.326, 9.439, 7.5], [6.602, 5.956, 10.879], [9.789, 2.817, 9.788], [7.905, 9.722, 8.707], [7.077, 1.897, 12.371], [9.821, 8.393, 6.69], [7.092, 7.344, 11.632], [1.047, 2.822, 13.396], [4.308, 3.884, 6.62], [1.689, 0.662, 11.961], [5.83, 2.964, 10.205], [9.495, 9.501, 9.037], [7.973, 9.884, 5.497], [5.726, 4.216, 5.897], [7.394, 2.097, 5.764], [3.8, 10.243, 7.725], [9.075, 3.655, 14.11], [7.485, 3.846, 7.814], [7.392, 5.98, 9.455], [7.238, 3.66, 6.201], [0.405, 1.994, 6.98], [0.424, 2.585, 10.859], [7.213, 4.594, 11.571], [1.698, 5.361, 7.967], [4.299, 9.645, 13.395], [2.68, 9.256, 8.348], [3.497, 3.91, 10.753], [1.894, 9.59, 11.533], [8.317, 2.381, 10.262], [7.784, 0.582, 7.826], [1.443, 4.853, 6.437], [3.001, 4.612, 5.926], [0.819, 4.831, 15.176], [8.394, 4.509, 5.422], [8.338, 4.94, 8.671], [3.43, 1.327, 7.621], [1.965, 6.646, 8.906], [0.536, 7.417, 8.963], [6.825, 9.02, 11.608], [4.382, 4.26, 8.224], [9.552, 4.427, 9.603], [0.031, 8.687, 8.093], [7.431, 8.528, 7.669], [2.401, 9.601, 9.928], [5.386, 9.225, 12.184], [4.283, 0.699, 13.622], [0.649, 3.451, 6.344], [0.347, 5.81, 5.633], [7.056, 9.557, 10.067], [4.195, 2.248, 6.533], [9.213, 5.822, 5.948], [9.158, 5.789, 7.575], [7.114, 2.973, 11.182], [9.852, 1.128, 6.1], [4.556, 8.749, 14.727], [0.564, 1.763, 12.265], [8.248, 0.815, 6.273], [3.086, 7.684, 8.288], [8.273, 8.459, 6.254], [10.147, 2.132, 8.376], [3.576, 5.48, 11.245], [4.398, 3.295, 9.559], [3.798, 1.894, 9.093], [8.136, 0.817, 13.096], [0.633, 8.669, 11.751], [5.026, 6.0, 10.649], [9.532, 1.898, 22.155], [5.608, 10.735, 22.856], [7.896, 9.77, 12.55], [4.335, 3.592, 24.054], [5.808, 7.056, 22.543], [6.43, 1.52, 18.961], [10.7, 0.657, 20.077], [4.255, 5.078, 19.944], [2.205, 7.83, 20.732], [9.948, 8.765, 21.743], [3.105, 10.942, 19.621], [3.228, 8.618, 23.8], [4.8, 8.582, 18.016], [1.44, 5.268, 22.36], [5.702, 3.522, 22.513], [8.162, 1.856, 23.692], [0.77, 7.265, 22.343], [6.042, 2.412, 16.537], [5.632, 3.513, 20.379], [8.56, 1.221, 19.666], [2.988, 5.271, 23.663], [3.789, 10.573, 24.248], [9.294, 4.654, 21.877], [7.6, 7.629, 21.544], [0.37, 3.467, 22.62], [4.775, 1.588, 20.097], [6.407, 9.004, 23.345], [7.256, 6.843, 24.041], [4.194, 5.176, 22.018], [6.722, 5.241, 22.136], [3.361, 3.144, 19.454], [9.122, 10.377, 23.654], [1.534, 9.213, 22.89], [1.233, 7.116, 19.095], [1.337, 2.145, 17.645], [7.301, 3.075, 15.121], [9.568, 4.84, 19.86], [8.383, 8.477, 23.215], [8.768, 0.677, 17.867], [9.531, 3.526, 24.173], [8.382, 3.291, 19.306], [1.857, 3.601, 24.226], [1.958, 7.027, 24.104], [1.512, 1.61, 22.685], [8.285, 10.162, 20.75], [8.768, 8.251, 20.001], [10.134, 8.199, 18.402], [5.304, 10.266, 20.702], [10.619, 10.706, 22.092], [4.262, 8.646, 22.142], [0.27, 5.389, 18.283], [6.697, 3.474, 18.175], [6.546, 0.913, 24.431], [3.356, 8.185, 16.5], [2.344, 8.591, 18.225], [0.587, 3.44, 20.436], [8.074, 6.162, 19.071], [3.872, 8.878, 19.984], [1.668, 1.993, 19.488], [10.706, 5.294, 12.747], [8.294, 5.169, 23.539], [1.737, 8.656, 15.52], [6.825, 1.794, 22.127], [7.349, 8.706, 18.715], [2.821, 5.85, 18.858], [7.056, 3.608, 24.022], [9.686, 6.902, 23.551], [4.212, 1.796, 22.178], [4.413, 6.884, 24.062], [6.319, 7.086, 18.346], [3.087, 1.992, 23.824], [5.892, 3.971, 14.128], [6.753, 7.146, 16.411], [3.812, 2.935, 13.561], [3.387, 6.354, 15.884], [9.244, 6.37, 16.541], [5.46, 6.272, 14.688], [9.758, 6.813, 11.256], [2.184, 4.36, 17.129], [5.467, 5.077, 18.252], [10.945, 10.287, 17.069], [1.811, 6.916, 13.925], [10.332, 6.658, 20.552], [7.844, 4.209, 16.641], [2.998, 9.015, 12.581], [5.086, 7.037, 20.184], [7.862, 1.022, 14.642], [6.597, 10.293, 16.854]]}, "run_times": ["melt and quench of 2 cells with the learned potential PET-MAD, 64 runs (160 atoms): 2,020 to 5,320 s each on 4 vCPUs (AMD EPYC, Intel Xeon).", "r²SCAN relaxation, 127 runs (160 atoms): 115 to 1,219 s each on 16 vCPUs (AMD EPYC, Intel Xeon).", "HSE06 single point, 4 runs (160 atoms): 393 to 486 s each on 16 vCPUs (AMD EPYC)."]}